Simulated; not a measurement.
{"formula": "KAgGaF6", "space_group": "C2", "property": "refractive index and optical absorption", "method": {"name": "r²SCAN by independent particles, moved to HSE06's gap, without excitons, local fields, phonons or spin–orbit coupling", "program": "dft", "known_error": "We have no test on magnets, and in our tests on 54 other crystals with direct gaps over 1.2 eV, it missed the refractive index measured below the gap by 3% on average."}, "notes": ["The onsets share the error of HSE06's gap. We have no test on such magnets, and in our tests on 44 magnetic insulators of 3d metals HSE06 missed the measured gap by 0.7 eV on average.", "Coordinates of k are in the reciprocal axes of the conventional cell.", "The remaining notes are on the crystal's structure and ground state.", "r²SCAN can choose the wrong magnetic order, or give one to a crystal that really has none."], "caution": "Some of these results are doubtful; see the notes after them.", "structure": {"cell": {"a": 5.705, "b": 9.345, "c": 5.524, "beta": 91.87}, "sites": [["K", "2a", 0, 0, 0], ["Ag", "2b", 0, 0.6718, 0.5], ["Ga", "2b", 0, 0.3341, 0.5], ["F", "4c", 0.1253, 0.4901, 0.6948], ["F", "4c", 0.1356, 0.2047, 0.7139], ["F", "4c", 0.2112, 0.8325, 0.6753]], "relaxed_in": "r²SCAN", "starting_structure": "a calculated one from the Alexandria database"}, "values": {"refractive_index_at_long_wavelengths": 1.48, "electronic_permittivity": 2.2, "refractive_index_at_589_nm": 1.51, "refractive_index_at_589_nm_by_polarisation": {"at 33° from c": 1.42, "at 35° from a": 1.52, "along b": 1.6}, "birefringence_at_long_wavelengths": 0.149, "birefringence_at_589_nm": 0.18, "abbe_number": 15, "onset_of_direct_absorption_at_1_per_μm_eV": 2.78, "onset_above_band_gap_eV": 0.08, "onset_of_direct_absorption_at_10_per_μm_eV": 4.57, "direct_absorption_at_589_nm_per_μm": 0, "efficiency_of_an_ideal_solar_cell_0.5_μm_thick_by_direct_absorption_percent": 3.1}, "ground_state": {"method": "r²SCAN", "program": "dft", "energy_above_hull_meV_per_atom": 44, "magnetic_order": "ferromagnetic", "kind_of_order_is_decided_in_this_method": false}, "notes_on_the_results": {"notes": ["Every transition is moved up by 1.81 eV, which makes the least direct gap 2.78 eV, as in HSE06. The band gap in HSE06 is 2.71 eV, and without phonons nothing is absorbed between the two.", "The transition across r²SCAN's least direct gap, at the zone-boundary point k = (0, 1, 0.5), is weak: its Kane energy 2|p|²/m is 0.02 eV, as a mean over polarisations. No transition at that point up to 3.0 eV higher has a mean Kane energy of 1 eV.", "Some polarisation reaches 1 per μm at 2.78 eV, but from 3.03 to 3.85 eV none does, and only at 6.74 eV do they all. The first polarisation lies at 3° from a and the last at 33° from a, 30° apart. In between, the strongest absorption falls back to 0.00 per μm, at 3.16 eV.", "Up to 10 eV, the mean ε₂, smoothed by 0.1 eV, has peaks of 0.41 at 4.0 eV, 0.78 at 4.9 eV, 1.8 at 5.5 eV and 0.80 at 6.4 eV.", "Sunlight (AM1.5G) offers 3.9 mA/cm² above the band gap of 2.71 eV, of which a film 500 nm thick on a mirror, with no reflection at its front, absorbs 1.4 by direct transitions. With only the radiative loss of a perfect absorber with that gap, a film's efficiency would be 3.1%. That is as uncertain as the absorption near the edge.", "The shift exceeds the gap that it corrects, so the strength of the absorption near the edge is uncertain. Where that absorption is strong, the index is uncertain too, even at long wavelengths. In a magnet one shift for all transitions is crude, and those within an ion's own shell, which colour many such crystals, are missing.", "A weaker band lies below the main absorption, and the onset at 1 per μm may be either's.", "The remaining notes are on the crystal's structure and ground state.", "The magnetic order is undecided, since the lowest states are too close to rank with confidence.", "Without a U, the gap in r²SCAN of a compound with moments on an open d shell can be several times too narrow."]}, "run_times": {"this_property": ["HSE06 single point with band energies (9 atoms, 63 k-points, bands at 6 k-points, spin-polarised): 42 s on 16 vCPUs (Intel Xeon).", "r²SCAN single point with independent-particle optics (9 atoms, 256 k-points, 73 bands, k·p interpolation between the k-points, spin-polarised): 53 s on 16 vCPUs (Intel Xeon).", "r²SCAN single point with independent-particle optics (9 atoms, 256 k-points, 1 k-point for the optics, 13 empty bands, spin-polarised): 28 s on 16 vCPUs (Intel Xeon).", "Together these used 33 vCPU-minutes."]}}